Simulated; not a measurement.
{"formula": "Ba12Pd6Ag", "space_group": "Im-3", "property": "relaxed structure and formation energy", "method": {"name": "r²SCAN", "program": "dft", "known_error": "On alloys and other crystals with few anions or none in our tests, it missed measured formation enthalpies by 0.05 eV per atom and volumes by 1.5% on average. Its competing phases and elements may have used any of our builds. Put on one zero, their energies agreed within 0.13 meV per atom in nine of ten, but about one magnetic run in fifty ended in another state."}, "notes": ["A learned potential took the relaxation's first steps, and DFT finished it. No distortion of lower symmetry was looked for, except any that an order of spins or orbitals brings, so the crystal may be unstable against one.", "The hull is built from a list of measured and predicted phases of these elements, in the same method. Most of those were relaxed by a learned potential and then loosely by DFT, which in a few left the potential's cell as it was.", "In our tests the cohesive energies of 22 transition metals missed by 0.4 eV per atom on average, and a compound carries its elements' errors in proportion.", "The states at the Fermi level are averaged over about 0.1 eV.", "The formation energy is relative to bcc Ba, fcc Pd (ferromagnetic in r²SCAN, unlike the real metal; the moments lower that metal by about 10 meV per Pd atom) and fcc Ag.", "Our list of phases has no other structure of this formula, so none was compared."], "caution": "Some of these results are doubtful; see the notes after them.", "structure": {"cell": {"a": 11.508}, "sites": [["Ba", "24g", 0, 0.182, 0.3146], ["Pd", "12e", 0.1196, 0, 0.5], ["Ag", "2a", 0, 0, 0]], "relaxed_in": "r²SCAN", "before_relaxation": {"source": "a calculated one from the Alexandria database", "space_group": "Im-3", "cell": {"a": 11.585}, "sites": [["Ba", "24g", 0, 0.1819, 0.3123], ["Pd", "12e", 0.1197, 0, 0.5], ["Ag", "2a", 0, 0, 0]]}}, "values": {"formation_energy_eV_per_atom": -0.403, "energy_above_hull_meV_per_atom": 44, "cohesive_energy_eV_per_atom": 3.13, "band_gap_eV": 0.0, "states_at_fermi_level_per_eV_per_atom": 0.48, "unenhanced_sommerfeld_coefficient_mJ_per_K2_per_mol_of_atoms": 1.14, "density_g_per_cm3": 5.22, "volume_Å3_per_atom": 40.11, "magnetic_order": "ferromagnetic", "kind_of_order_is_decided_in_this_method": true, "net_moment_μB_per_formula_unit": 2.66, "dimensions_of_bonding": 3, "is_polar": false, "nearest_neighbours_Å": {"Pd–Pd": 2.75, "Ba–Pd": 3.13, "Ba–Ag": 4.18}, "neighbours": {"Ba": "3 Pd (1 at 3.13 and 2 at 3.29 Å), 1 Ag at 4.18 Å and 6 Ba (1 at 4.19, 4 at 4.24 and 1 at 4.27 Å)", "Pd": "1 Pd at 2.75 Å and 6 Ba (2 at 3.13 and 4 at 3.29 Å)", "Ag": "12 Ba at 4.18 Å [icosahedron]"}, "lowest_mixture_of_other_formulas": [{"formula": "Ba2Pd", "space_group": "R3m", "share_of_atoms": 0.789, "formation_energy_eV_per_atom": -0.452, "structure_is_from": "OQMD"}, {"formula": "BaAg", "space_group": "Pnma", "share_of_atoms": 0.105, "formation_energy_eV_per_atom": -0.267, "structure_is_from": "the Materials Project"}, {"formula": "BaPd", "space_group": "P6_3/mmc", "share_of_atoms": 0.105, "formation_energy_eV_per_atom": -0.589, "structure_is_from": "the Materials Project"}], "energy_above_that_mixture_meV_per_atom": 44}, "notes_on_the_results": {"notes": ["DFT often gives a metal weak moments that the real one lacks, so this one's may not be real."]}, "run_times": {"relaxation_and_ground_state": ["The learned potential PET-MAD, first guess at the structure, which DFT may not use (19 atoms): 10 s on 4 vCPUs (AMD EPYC).", "r²SCAN single point, 2 runs (19 atoms): 23 s (4×4×4 k-mesh, light settings) and 35 s (3×3×3 k-mesh, spin-polarised) on 4 vCPUs (Intel Xeon).", "r²SCAN single point, 7 runs (spin-polarised, light settings): from 15 s to 96 s (both of those: 19 atoms, 4×4×4 k-mesh) on 16 vCPUs (Intel Xeon), summing to 5.6 min.", "r²SCAN relaxation, 5 runs (19 atoms): from 8 s (5×5×5 k-mesh, 3 steps) to 46 s (4×4×4 k-mesh, spin-polarised, 6 steps) on 16 vCPUs, summing to 1.9 min.", "r²SCAN single point with band energies (19 atoms, 5×5×5 k-mesh, bands at 23 k-points, spin-polarised): 54 s on 16 vCPUs (Intel Xeon).", "Together these used 2.3 vCPU-hours."]}}